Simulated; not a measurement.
{"series": "Ions by the loss of H from GaHₙ(NH3), in the gas", "what_changes": "the number of H ligands, n", "about": "These values are gathered from the members' own records, and the series may have further members that aren't given here. A pair of members is compared in the methods that have both. The methods disagree on it if two put it in opposite orders, each by more than any stated margin, and it's otherwise too close to tell if one is within that margin. Signs are counted likewise. A percentage is null where the mean size is within the margin. Agreement between methods doesn't show that they're right.", "quantities": [{"quantity": "the threshold at 0 K of dissociative attachment, with the electron on what is lost, in eV"}, {"quantity": "the threshold at 0 K of dissociative ionisation, in eV", "methods_and_checks": ["A threshold is the least energy that an electron has to bring for the parts at rest, with no barrier or resonance calculated, and a negative one means that the step gives out energy. Single points in PySCF, in a triple-zeta basis with diffuse functions (quadruple zeta for CCSD(T)), on ωB97X-D3(BJ) structures, with a shared spin–orbit shift and, unless the value is vertical, zero-point energy. A member may never have been made. Each ion has the lowest form that any start reached. Other isomers weren't searched for, and may lie lower. The check that follows covers only the members that are marked as within it. On 16 measured thresholds of dissociative ionisation (of halomethanes, three hydrides and three carbonyls), ωB97M-V is off by a mean of 0.25 eV (2.1%), which passes the limit of 3% that was set beforehand, as do its trends."], "members": [{"member": "e⁻ + GaH(NH3) → Ga(NH3)⁺ + H + 2 e⁻", "ωB97M-V": 7.77, "PBE0-D3(BJ)": 7.73, "r²SCAN-D4": 7.88, "B2GP-PLYP-D3(BJ)": 7.69, "CCSD(T)": 7.82}, {"member": "e⁻ + GaH2(NH3) → GaH(NH3)⁺ + H + 2 e⁻", "ωB97M-V": 8.93, "PBE0-D3(BJ)": 8.87, "r²SCAN-D4": 9.0, "B2GP-PLYP-D3(BJ)": 8.85, "CCSD(T)": 9.02}, {"member": "e⁻ + GaH3(NH3) → GaH2(NH3)⁺ + H + 2 e⁻", "ωB97M-V": 9.09, "PBE0-D3(BJ)": 9.02, "r²SCAN-D4": 9.15, "B2GP-PLYP-D3(BJ)": 9.01, "CCSD(T)": 9.15}], "agreement": {"margin": 0.05, "all methods": {"on_each_member's_sign": {"agree": 3, "disagree": 0}, "on_each_pair's_order": {"agree": 3, "disagree": 0}}, "PBE0-D3(BJ) against ωB97M-V": {"on_each_member's_sign": {"agree": 3, "disagree": 0}, "on_each_pair's_order": {"agree": 3, "disagree": 0}, "mean_difference": -0.0567, "mean_absolute_difference_as_percent_of_the_mean_size": 0.7, "mean_absolute_difference_in_changes_between_members_as_percent_of_their_mean_size": 2.3}, "r²SCAN-D4 against ωB97M-V": {"on_each_member's_sign": {"agree": 3, "disagree": 0}, "on_each_pair's_order": {"agree": 3, "disagree": 0}, "mean_difference": 0.08, "mean_absolute_difference_as_percent_of_the_mean_size": 0.9, "mean_absolute_difference_in_changes_between_members_as_percent_of_their_mean_size": 3.8}, "B2GP-PLYP-D3(BJ) against ωB97M-V": {"on_each_member's_sign": {"agree": 3, "disagree": 0}, "on_each_pair's_order": {"agree": 3, "disagree": 0}, "mean_difference": -0.08, "mean_absolute_difference_as_percent_of_the_mean_size": 0.9, "mean_absolute_difference_in_changes_between_members_as_percent_of_their_mean_size": 0.0}, "CCSD(T) against ωB97M-V": {"on_each_member's_sign": {"agree": 3, "disagree": 0}, "on_each_pair's_order": {"agree": 3, "disagree": 0}, "mean_difference": 0.0667, "mean_absolute_difference_as_percent_of_the_mean_size": 0.8, "mean_absolute_difference_in_changes_between_members_as_percent_of_their_mean_size": 3.0}}}, {"quantity": "the threshold at 0 K of dissociative attachment, with the electron on what remains, in eV"}]}